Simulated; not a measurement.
{"series": "A free film of tetragonal (P4₂/nmc) HfO2 with (101) faces, 6 layers of cations thick, at its crystal's own lattice, bare, doped with 1 × (2 Al for Hf and 1 O vacancy) in the cell", "what_changes": "the cell, in which a larger one dilutes the dopants", "about": "These values are gathered from the members' own records, and the series may have further members that aren't given here. A pair of members is compared in the methods that have both. The methods disagree on it if two put it in opposite orders, each by more than any stated margin, and it's otherwise too close to tell if one is within that margin. Signs are counted likewise. A percentage is null where the mean size is within the margin. Agreement between methods doesn't show that they're right.", "quantities": [{"quantity": "the segregation energy from the middle to the top layer, in eV for each atom of the first-named dopant", "methods_and_checks": ["Single points, in VASP unless another code is named, on r²SCAN+rVV10 structures that the learned potential PET-MAD searched, at 0 K with static nuclei. One-shot HSE06 is HSE06's energy and levels on r²SCAN+rVV10's orbitals, without self-consistency. Each member is in the lowest form that was found to keep its phase and its dopants' depth, and their sites in those needn't be alike. r²SCAN+rVV10's segregation energies, against 4 estimated from annealed surfaces (Y in ZrO2 and Al2O3, Ca in MgO and Mg in Al2O3): 143% off on average (our mark is 50%), and 3 are too large in size; 4 of 4 have the right sign. This missed our marks. Their trends across dopants, and the solution energies, are unchecked. A search with twice the effort, from another seed, found a lower form, by over 0.05 eV a cell, in 3 of 35 of the dopants' depths that keep their phase. The largest gain was 1.05 eV a cell, or 70% of their mean solution energy."], "members": [{"member": "1×1", "note": "Its record lists doubts.", "r²SCAN+rVV10": -0.684, "r²SCAN": -0.69, "PBEsol": -0.568, "LDA": -0.508, "one-shot HSE06": -0.715}, {"member": "1×2", "note": "Its record lists doubts.", "r²SCAN+rVV10": -0.521, "r²SCAN": -0.617, "PBEsol": -0.418, "LDA": -0.195, "one-shot HSE06": -0.683}], "agreement": {"margin": 0.03, "all methods": {"on_each_member's_sign": {"agree": 2, "disagree": 0}, "on_each_pair's_order": {"agree": 1, "disagree": 0}}, "r²SCAN against r²SCAN+rVV10": {"on_each_member's_sign": {"agree": 2, "disagree": 0}, "on_each_pair's_order": {"agree": 1, "disagree": 0}, "mean_difference": -0.051, "mean_absolute_difference_as_percent_of_the_mean_size": 8.5, "mean_absolute_difference_in_changes_between_members_as_percent_of_their_mean_size": 55.2}, "PBEsol against r²SCAN+rVV10": {"on_each_member's_sign": {"agree": 2, "disagree": 0}, "on_each_pair's_order": {"agree": 1, "disagree": 0}, "mean_difference": 0.11, "mean_absolute_difference_as_percent_of_the_mean_size": 18.2, "mean_absolute_difference_in_changes_between_members_as_percent_of_their_mean_size": 8.0}, "LDA against r²SCAN+rVV10": {"on_each_member's_sign": {"agree": 2, "disagree": 0}, "on_each_pair's_order": {"agree": 1, "disagree": 0}, "mean_difference": 0.251, "mean_absolute_difference_as_percent_of_the_mean_size": 41.7, "mean_absolute_difference_in_changes_between_members_as_percent_of_their_mean_size": 92.0}, "one-shot HSE06 against r²SCAN+rVV10": {"on_each_member's_sign": {"agree": 2, "disagree": 0}, "on_each_pair's_order": {"agree": 1, "disagree": 0}, "mean_difference": -0.0965, "mean_absolute_difference_as_percent_of_the_mean_size": 16.0, "mean_absolute_difference_in_changes_between_members_as_percent_of_their_mean_size": 80.4}}}, {"quantity": "the segregation energy from the middle to the second layer, in eV for each atom of the first-named dopant", "methods_and_checks": ["Single points, in VASP unless another code is named, on r²SCAN+rVV10 structures that the learned potential PET-MAD searched, at 0 K with static nuclei. One-shot HSE06 is HSE06's energy and levels on r²SCAN+rVV10's orbitals, without self-consistency. Each member is in the lowest form that was found to keep its phase and its dopants' depth, and their sites in those needn't be alike. r²SCAN+rVV10's segregation energies, against 4 estimated from annealed surfaces (Y in ZrO2 and Al2O3, Ca in MgO and Mg in Al2O3): 143% off on average (our mark is 50%), and 3 are too large in size; 4 of 4 have the right sign. This missed our marks. Their trends across dopants, and the solution energies, are unchecked. A search with twice the effort, from another seed, found a lower form, by over 0.05 eV a cell, in 3 of 35 of the dopants' depths that keep their phase. The largest gain was 1.05 eV a cell, or 70% of their mean solution energy."], "members": [{"member": "1×1", "note": "Its record lists doubts.", "r²SCAN+rVV10": -0.545, "r²SCAN": -0.56, "PBEsol": -0.514, "LDA": -0.481, "one-shot HSE06": -0.601}, {"member": "1×2", "note": "Its record lists doubts.", "r²SCAN+rVV10": -0.567, "r²SCAN": -0.596, "PBEsol": -0.512, "LDA": -0.438, "one-shot HSE06": -0.598}], "agreement": {"margin": 0.03, "all methods": {"on_each_member's_sign": {"agree": 2, "disagree": 0}, "on_each_pair's_order": {"agree": 0, "disagree": 1}}, "r²SCAN against r²SCAN+rVV10": {"on_each_member's_sign": {"agree": 2, "disagree": 0}, "on_each_pair's_order": {"agree": 0, "disagree": 0, "too_close_to_tell": 1}, "mean_difference": -0.022, "mean_absolute_difference_as_percent_of_the_mean_size": 4.0, "mean_absolute_difference_in_changes_between_members_as_percent_of_their_mean_size": null}, "PBEsol against r²SCAN+rVV10": {"on_each_member's_sign": {"agree": 2, "disagree": 0}, "on_each_pair's_order": {"agree": 0, "disagree": 0, "too_close_to_tell": 1}, "mean_difference": 0.043, "mean_absolute_difference_as_percent_of_the_mean_size": 7.7, "mean_absolute_difference_in_changes_between_members_as_percent_of_their_mean_size": null}, "LDA against r²SCAN+rVV10": {"on_each_member's_sign": {"agree": 2, "disagree": 0}, "on_each_pair's_order": {"agree": 0, "disagree": 0, "too_close_to_tell": 1}, "mean_difference": 0.0965, "mean_absolute_difference_as_percent_of_the_mean_size": 17.4, "mean_absolute_difference_in_changes_between_members_as_percent_of_their_mean_size": null}, "one-shot HSE06 against r²SCAN+rVV10": {"on_each_member's_sign": {"agree": 2, "disagree": 0}, "on_each_pair's_order": {"agree": 0, "disagree": 0, "too_close_to_tell": 1}, "mean_difference": -0.0435, "mean_absolute_difference_as_percent_of_the_mean_size": 7.8, "mean_absolute_difference_in_changes_between_members_as_percent_of_their_mean_size": null}}}, {"quantity": "the segregation energy from the second to the top layer, in eV for each atom of the first-named dopant", "methods_and_checks": ["Single points, in VASP unless another code is named, on r²SCAN+rVV10 structures that the learned potential PET-MAD searched, at 0 K with static nuclei. One-shot HSE06 is HSE06's energy and levels on r²SCAN+rVV10's orbitals, without self-consistency. Each member is in the lowest form that was found to keep its phase and its dopants' depth, and their sites in those needn't be alike. r²SCAN+rVV10's segregation energies, against 4 estimated from annealed surfaces (Y in ZrO2 and Al2O3, Ca in MgO and Mg in Al2O3): 143% off on average (our mark is 50%), and 3 are too large in size; 4 of 4 have the right sign. This missed our marks. Their trends across dopants, and the solution energies, are unchecked. A search with twice the effort, from another seed, found a lower form, by over 0.05 eV a cell, in 3 of 35 of the dopants' depths that keep their phase. The largest gain was 1.05 eV a cell, or 70% of their mean solution energy."], "members": [{"member": "1×1", "note": "Its record lists doubts.", "r²SCAN+rVV10": -0.139, "r²SCAN": -0.13, "PBEsol": -0.055, "LDA": -0.026, "one-shot HSE06": -0.114}, {"member": "1×2", "note": "Its record lists doubts.", "r²SCAN+rVV10": 0.046, "r²SCAN": -0.021, "PBEsol": 0.094, "LDA": 0.243, "one-shot HSE06": -0.085}], "agreement": {"margin": 0.03, "all methods": {"on_each_member's_sign": {"agree": 0, "disagree": 1, "too_close_to_tell": 1}, "on_each_pair's_order": {"agree": 0, "disagree": 0, "too_close_to_tell": 1}}, "r²SCAN against r²SCAN+rVV10": {"on_each_member's_sign": {"agree": 1, "disagree": 0, "too_close_to_tell": 1}, "on_each_pair's_order": {"agree": 1, "disagree": 0}, "mean_difference": -0.029, "mean_absolute_difference_as_percent_of_the_mean_size": 41.1, "mean_absolute_difference_in_changes_between_members_as_percent_of_their_mean_size": 41.1}, "PBEsol against r²SCAN+rVV10": {"on_each_member's_sign": {"agree": 2, "disagree": 0}, "on_each_pair's_order": {"agree": 1, "disagree": 0}, "mean_difference": 0.066, "mean_absolute_difference_as_percent_of_the_mean_size": 71.4, "mean_absolute_difference_in_changes_between_members_as_percent_of_their_mean_size": 19.5}, "LDA against r²SCAN+rVV10": {"on_each_member's_sign": {"agree": 1, "disagree": 0, "too_close_to_tell": 1}, "on_each_pair's_order": {"agree": 1, "disagree": 0}, "mean_difference": 0.155, "mean_absolute_difference_as_percent_of_the_mean_size": 167.6, "mean_absolute_difference_in_changes_between_members_as_percent_of_their_mean_size": 45.4}, "one-shot HSE06 against r²SCAN+rVV10": {"on_each_member's_sign": {"agree": 1, "disagree": 1}, "on_each_pair's_order": {"agree": 0, "disagree": 0, "too_close_to_tell": 1}, "mean_difference": -0.053, "mean_absolute_difference_as_percent_of_the_mean_size": 84.3, "mean_absolute_difference_in_changes_between_members_as_percent_of_their_mean_size": 84.3}}}, {"quantity": "the solution energy in the middle, against the dopants' and the host's own compounds, in eV for each atom of the first-named dopant", "methods_and_checks": ["Single points, in VASP unless another code is named, on r²SCAN+rVV10 structures that the learned potential PET-MAD searched, at 0 K with static nuclei. One-shot HSE06 is HSE06's energy and levels on r²SCAN+rVV10's orbitals, without self-consistency. Each member is in the lowest form that was found to keep its phase and its dopants' depth, and their sites in those needn't be alike. r²SCAN+rVV10's segregation energies, against 4 estimated from annealed surfaces (Y in ZrO2 and Al2O3, Ca in MgO and Mg in Al2O3): 143% off on average (our mark is 50%), and 3 are too large in size; 4 of 4 have the right sign. This missed our marks. Their trends across dopants, and the solution energies, are unchecked. A search with twice the effort, from another seed, found a lower form, by over 0.05 eV a cell, in 3 of 35 of the dopants' depths that keep their phase. The largest gain was 1.05 eV a cell, or 70% of their mean solution energy."], "members": [{"member": "1×1", "note": "Its record lists doubts.", "r²SCAN+rVV10": 1.191, "r²SCAN": 1.099, "PBEsol": 1.045, "LDA": 1.155, "one-shot HSE06": 1.06}, {"member": "1×2", "note": "Its record lists doubts.", "r²SCAN+rVV10": 0.907, "r²SCAN": 0.816, "PBEsol": 0.775, "LDA": 0.884, "one-shot HSE06": 0.754}], "agreement": {"margin": 0.03, "all methods": {"on_each_member's_sign": {"agree": 2, "disagree": 0}, "on_each_pair's_order": {"agree": 1, "disagree": 0}}, "r²SCAN against r²SCAN+rVV10": {"on_each_member's_sign": {"agree": 2, "disagree": 0}, "on_each_pair's_order": {"agree": 1, "disagree": 0}, "mean_difference": -0.0915, "mean_absolute_difference_as_percent_of_the_mean_size": 8.7, "mean_absolute_difference_in_changes_between_members_as_percent_of_their_mean_size": 0.4}, "PBEsol against r²SCAN+rVV10": {"on_each_member's_sign": {"agree": 2, "disagree": 0}, "on_each_pair's_order": {"agree": 1, "disagree": 0}, "mean_difference": -0.139, "mean_absolute_difference_as_percent_of_the_mean_size": 13.3, "mean_absolute_difference_in_changes_between_members_as_percent_of_their_mean_size": 4.9}, "LDA against r²SCAN+rVV10": {"on_each_member's_sign": {"agree": 2, "disagree": 0}, "on_each_pair's_order": {"agree": 1, "disagree": 0}, "mean_difference": -0.0295, "mean_absolute_difference_as_percent_of_the_mean_size": 2.8, "mean_absolute_difference_in_changes_between_members_as_percent_of_their_mean_size": 4.6}, "one-shot HSE06 against r²SCAN+rVV10": {"on_each_member's_sign": {"agree": 2, "disagree": 0}, "on_each_pair's_order": {"agree": 1, "disagree": 0}, "mean_difference": -0.142, "mean_absolute_difference_as_percent_of_the_mean_size": 13.5, "mean_absolute_difference_in_changes_between_members_as_percent_of_their_mean_size": 7.7}}}, {"quantity": "the solution energy in the top layer, against the dopants' and the host's own compounds, in eV for each atom of the first-named dopant", "methods_and_checks": ["Single points, in VASP unless another code is named, on r²SCAN+rVV10 structures that the learned potential PET-MAD searched, at 0 K with static nuclei. One-shot HSE06 is HSE06's energy and levels on r²SCAN+rVV10's orbitals, without self-consistency. Each member is in the lowest form that was found to keep its phase and its dopants' depth, and their sites in those needn't be alike. r²SCAN+rVV10's segregation energies, against 4 estimated from annealed surfaces (Y in ZrO2 and Al2O3, Ca in MgO and Mg in Al2O3): 143% off on average (our mark is 50%), and 3 are too large in size; 4 of 4 have the right sign. This missed our marks. Their trends across dopants, and the solution energies, are unchecked. A search with twice the effort, from another seed, found a lower form, by over 0.05 eV a cell, in 3 of 35 of the dopants' depths that keep their phase. The largest gain was 1.05 eV a cell, or 70% of their mean solution energy."], "members": [{"member": "1×1", "note": "Its record lists doubts.", "r²SCAN+rVV10": 0.507, "r²SCAN": 0.41, "PBEsol": 0.477, "LDA": 0.648, "one-shot HSE06": 0.345}, {"member": "1×2", "note": "Its record lists doubts.", "r²SCAN+rVV10": 0.387, "r²SCAN": 0.199, "PBEsol": 0.356, "LDA": 0.689, "one-shot HSE06": 0.071}], "agreement": {"margin": 0.03, "all methods": {"on_each_member's_sign": {"agree": 2, "disagree": 0}, "on_each_pair's_order": {"agree": 0, "disagree": 1}}, "r²SCAN against r²SCAN+rVV10": {"on_each_member's_sign": {"agree": 2, "disagree": 0}, "on_each_pair's_order": {"agree": 1, "disagree": 0}, "mean_difference": -0.143, "mean_absolute_difference_as_percent_of_the_mean_size": 31.9, "mean_absolute_difference_in_changes_between_members_as_percent_of_their_mean_size": 75.8}, "PBEsol against r²SCAN+rVV10": {"on_each_member's_sign": {"agree": 2, "disagree": 0}, "on_each_pair's_order": {"agree": 1, "disagree": 0}, "mean_difference": -0.0305, "mean_absolute_difference_as_percent_of_the_mean_size": 6.8, "mean_absolute_difference_in_changes_between_members_as_percent_of_their_mean_size": 0.8}, "LDA against r²SCAN+rVV10": {"on_each_member's_sign": {"agree": 2, "disagree": 0}, "on_each_pair's_order": {"agree": 0, "disagree": 1}, "mean_difference": 0.221, "mean_absolute_difference_as_percent_of_the_mean_size": 49.6, "mean_absolute_difference_in_changes_between_members_as_percent_of_their_mean_size": 134.2}, "one-shot HSE06 against r²SCAN+rVV10": {"on_each_member's_sign": {"agree": 2, "disagree": 0}, "on_each_pair's_order": {"agree": 1, "disagree": 0}, "mean_difference": -0.239, "mean_absolute_difference_as_percent_of_the_mean_size": 53.5, "mean_absolute_difference_in_changes_between_members_as_percent_of_their_mean_size": 128.3}}}, {"quantity": "the change in the top's vacuum level over the bottom's, with the dopants in the top layer, in eV", "methods_and_checks": ["Single points, in VASP unless another code is named, on r²SCAN+rVV10 structures that the learned potential PET-MAD searched, at 0 K with static nuclei. One-shot HSE06 is HSE06's energy and levels on r²SCAN+rVV10's orbitals, without self-consistency. Each member is in the lowest form that was found to keep its phase and its dopants' depth, and their sites in those needn't be alike. It hasn't been checked against measurements. A search with twice the effort, from another seed, found a lower form, by over 0.05 eV a cell, in 3 of 35 of the dopants' depths that keep their phase. The largest gain was 1.05 eV a cell, or 70% of their mean solution energy. A doped film often has several nearly tied forms, and which is lowest can change the vacuum's step by 1 eV, or as much as its whole size."], "members": [{"member": "1×1", "note": "Its record lists doubts.", "r²SCAN+rVV10": 0.13, "r²SCAN": 0.14, "PBEsol": 0.11, "LDA": 0.1}, {"member": "1×2", "note": "Its record lists doubts.", "r²SCAN+rVV10": -0.14, "r²SCAN": -0.14, "PBEsol": -0.12, "LDA": -0.13}], "agreement": {"margin": 0.05, "all methods": {"on_each_member's_sign": {"agree": 2, "disagree": 0}, "on_each_pair's_order": {"agree": 1, "disagree": 0}}, "r²SCAN against r²SCAN+rVV10": {"on_each_member's_sign": {"agree": 2, "disagree": 0}, "on_each_pair's_order": {"agree": 1, "disagree": 0}, "mean_difference": 0.005, "mean_absolute_difference_as_percent_of_the_mean_size": 3.7, "mean_absolute_difference_in_changes_between_members_as_percent_of_their_mean_size": 3.7}, "PBEsol against r²SCAN+rVV10": {"on_each_member's_sign": {"agree": 2, "disagree": 0}, "on_each_pair's_order": {"agree": 1, "disagree": 0}, "mean_difference": 0.0, "mean_absolute_difference_as_percent_of_the_mean_size": 14.8, "mean_absolute_difference_in_changes_between_members_as_percent_of_their_mean_size": 14.8}, "LDA against r²SCAN+rVV10": {"on_each_member's_sign": {"agree": 2, "disagree": 0}, "on_each_pair's_order": {"agree": 1, "disagree": 0}, "mean_difference": -0.01, "mean_absolute_difference_as_percent_of_the_mean_size": 14.8, "mean_absolute_difference_in_changes_between_members_as_percent_of_their_mean_size": 14.8}}}]}